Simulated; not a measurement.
{"formula": "Ba2Pd3AuSb4", "space_group": "P-4m2", "property": "surface energy and work function", "of": {"face": "(1 0 0)", "terminations": ["BaPdAuSb2, with BaPd2Sb2 at 2.39 Å beneath it as cut", "BaPd2Sb2, with BaPdAuSb2 at 2.39 Å beneath it as cut"]}, "method": {"name": "r²SCAN+rVV10 on a slab", "program": "dft", "known_error": "In our r²SCAN tests, work functions were 0.2 eV too low on average and up to 0.7 (37 faces of 16 crystals), and five elements' mean surface energies within 21% of measurement; compounds' are untested."}, "notes": ["The surface stress is rough: in our test on one face of a metal, it went from 0.8 to 1.9 N/m with the mesh and the thickness.", "The cut breaks 11.7 Ba–Sb (3.59 to 3.64 Å), 9.7 Ba–Pd (3.56 to 3.68 Å), 5.8 Pd–Sb (2.71 to 2.77 Å), 1.9 Au–Sb (2.77 Å) and 1.9 Ba–Au (3.56 Å) bonds per nm², besides 3.9 Pd–Au (3.38 Å) contacts, for the two new faces together.", "The slab's two sides differ, so its energy and stress are their means, and any pair of numbers is in the order of the terminations.", "The slab is bare and stoichiometric. A learned potential (PET-OMat) chose its cut and starting positions, from which r²SCAN+rVV10 relaxed it, with its middle held. A reconstruction may have been missed, and no other thickness was tried.", "The values leave out spin–orbit coupling."], "values": {"mean_surface_energy_J_per_m2": 0.84, "work_function_eV": [3.89, 3.86], "mean_tensile_surface_stress_averaged_over_directions_N_per_m": 1.6, "outer_atoms_move_out_from_slab_middle_A": [{"Ba": -0.02, "Pd": -0.12, "Au": -0.32, "Sb": 0.12}, {"Ba": 0.0, "Pd": {"least": -0.43, "greatest": -0.13}, "Sb": 0.14}]}, "structure": {"cell": {"a": 4.773, "c": 10.787}, "sites": [["Ba", "2g", 0, 0.5, 0.2452], ["Pd", "1a", 0, 0, 0], ["Pd", "2g", 0, 0.5, 0.6197], ["Au", "1b", 0.5, 0.5, 0], ["Sb", "1c", 0.5, 0.5, 0.5], ["Sb", "1d", 0, 0, 0.5], ["Sb", "2g", 0, 0.5, 0.869]], "relaxed_in": "r²SCAN+rVV10", "starting_structure": "a calculated one from the Alexandria database", "slab": {"atoms": 30, "thickness_A": 14.3, "surface_cell": {"a": 4.77, "b": 10.79, "gamma": 90.0}}}, "ground_state": {"method": "r²SCAN+rVV10", "program": "dft", "energy_above_hull_meV_per_atom": 10, "magnetic_order": "none"}, "run_times": {"this_property": ["The learned potential PET-OMat, first guess at the structure, which DFT may not use (10 atoms): 11 s on 4 vCPUs (AMD EPYC).", "The learned potential PET-OMat, screening and relaxations of candidate slabs, 3 runs (at most 112 atoms): from 26 s (1 face) to 4.5 min (13 faces) on 16 vCPUs (AMD EPYC), summing to 5.7 min.", "r²SCAN+rVV10 relaxation in a fixed cell, 4 runs (cell with vacuum): from 36 s (10 atoms, 64 k-points, 4 steps) to 4.0 min (40 atoms, 18 k-points, 7 steps) on 16 vCPUs (Intel Xeon), summing to 7.4 min.", "r²SCAN+rVV10 single point, 8 runs: from 27 s (20 atoms, 448 k-points) to 3.4 min (40 atoms, 40 k-points, cell with vacuum) on 16 vCPUs, summing to 9.0 min.", "Together these used 5.9 vCPU-hours.", "These runs were for 4 cuts of its faces together."]}}